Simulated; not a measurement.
{"formula": "Cs2CaHgSb2", "space_group": "Ibam", "property": "electric field gradients and quadrupole couplings", "method": {"name": "r²SCAN+rVV10", "program": "dft", "known_error": "These runs use's own PAW data, which differ from the ground state's."}, "notes": ["The gradients are for atoms at rest. Vzz is the tensor's principal value of largest size. A coupling is the size of eQVzz/h, for the isotope's tabulated quadrupole moment Q (Stone, IAEA, INDC(NDS)-0833, 2021).", "Spin–orbit coupling is left out, which can move the gradients at and beside Hg and Sb. In our tests it moved some heavy elements' by next to nothing, and Bi's in Bi₂Se₃ by over half.", "We haven't compared a gradient at Hg with measurement, so the known error doesn't cover it.", "The remaining notes are on the crystal's structure and ground state.", "Without spin–orbit coupling, a narrow gap in r²SCAN+rVV10 of a compound of Sb, Te, Hg or Tl can be too wide as well as too narrow.", "With spin–orbit coupling a gap in r²SCAN+rVV10 is usually too narrow, so it needn't be nearer the real one than the gap without."], "caution": "Some of these results are doubtful; see the notes after them.", "structure": {"cell": {"a": 7.201, "b": 17.469, "c": 7.432}, "sites": [["Cs", "8j", 0.2366, 0.3236, 0], ["Ca", "4a", 0, 0, 0.25], ["Hg", "4b", 0.5, 0, 0.25], ["Sb", "8j", 0.2365, 0.5939, 0]], "relaxed_in": "r²SCAN+rVV10", "starting_structure": "a calculated one from the Alexandria database"}, "values": {"sites": {"Cs": {"Vzz_1e21_V_per_m2": -4.43, "asymmetry": 0.33, "isotope": "133Cs", "quadrupole_coupling_size_MHz": 0.368, "highest_NQR_line_MHz": 0.078}, "Ca": {"Vzz_1e21_V_per_m2": 1.93, "asymmetry": 0.8, "isotope": "43Ca", "quadrupole_coupling_size_MHz": 1.9, "highest_NQR_line_MHz": 0.379}, "Hg": {"Vzz_1e21_V_per_m2": -7.13, "asymmetry": 0.33, "Vzz_axis": "along a", "isotope": "201Hg", "quadrupole_coupling_size_MHz": 66.7, "highest_NQR_line_MHz": 34.0}, "Sb": {"Vzz_1e21_V_per_m2": -25.2, "asymmetry": 0.37, "isotope": "121Sb", "quadrupole_coupling_size_MHz": 331, "highest_NQR_line_MHz": 96.9}}}, "ground_state": {"method": "r²SCAN+rVV10", "program": "dft", "energy_above_hull_meV_per_atom": 35, "magnetic_order": "none"}, "notes_on_the_results": {"notes": ["Where the asymmetry is near 1, Vzz's sign and axis say little."]}, "run_times": {"this_property": ["r²SCAN+rVV10 single point with electric field gradients (12 atoms, 75 k-points): 42 s on 4 vCPUs (Intel Xeon)."]}}